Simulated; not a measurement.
{"formula": "HfV2O7", "space_group": "Pa-3", "property": "point defect", "of": {"defect": "Hf on V's site"}, "method": {"name": "r²SCAN supercell at one k-point, searched from several starting structures in PBEsol, corrected for its size, and set against HSE06's band edges", "program": "VASP 6.6.1, with our DFT code for the band edges and the permittivity, and pydefect 0.10.1 for the correction", "known_error": "This sort of defect wasn't checked systematically, but donors' levels deeper than 0.1 eV were 0.4 eV from measured ones on average, and anion vacancies' 0.6 eV; formation energies were 0.5 eV off for Schottky and Frenkel pairs, nearly all in halides, and a like calculation of neutral oxygen vacancies was 0.8 eV off."}, "notes": ["The remaining notes are on the crystal's structure and ground state.", "In our tests on thirteen oxides of pentavalent V, the gap in r²SCAN was from 13% narrower than the measured one to 30% wider, and more often wider."], "caution": "Some of these results are doubtful; see the notes after them.", "structure": {"cell": {"a": 8.874}, "sites": [["Hf", "4a", 0, 0, 0], ["V", "8c", 0.3854, 0.3854, 0.3854], ["O", "4b", 0.5, 0.5, 0.5], ["O", "24d", 0.0634, 0.7039, 0.4078]], "relaxed_in": "r²SCAN", "starting_structure": "a calculated one from the Materials Project"}, "values": {"stable_charges": null, "transition_levels": null}, "ground_state": {"method": "r²SCAN", "program": "our DFT code", "energy_above_hull_meV_per_atom": 0, "magnetic_order": "none"}, "notes_on_the_results": {"notes": ["Charges from +3 to −1 were calculated, in a supercell of 80 atoms whose images lie 12.6 Å apart. There, at one mean-value k-point, away from Γ, VASP relaxed 22 defect structures with PBEsol, and then, with r²SCAN, the best at each charge that the defect held. A relaxation stops, often at its first step in the second functional, once it is predicted to gain under 4 meV more in the first or 8 meV in the second, and that gain is counted. One that runs out of steps may have up to 50 meV left. The size correction (after Kumagai and Oba) uses a static permittivity of 14.4.", "The band edges are HSE06's, by our DFT code, 4.1 eV apart. Aligned by the mean electrostatic potential, HSE06's valence-band top lies 0.68 eV below r²SCAN's, and its conduction-band bottom 0.47 eV above r²SCAN's, whose gap is 3.00 eV with the supercell's settings. These values leave out spin–orbit coupling, which hardly changes the ground state's gap. Unless it is said below, a deep level stays put while those edges move, so its depth changes by that edge's shift.", "The defect's levels aren't settled, since at a charge of +3 a run didn't finish or didn't settle.", "The study goes on without counting those runs of the defect, so none of the numbers below is settled. As the Fermi level rises through the gap, the defect's charge goes from +3 to +2, then −1. (+3/+2) lies 0.27 eV above the valence-band top and 3.88 eV below the conduction-band bottom. (+2/−1) lies 1.24 eV above the valence-band top and 2.90 eV below the conduction-band bottom. It takes more than one electron at once, but there the charge +1 lies 0.08 eV higher and 0 lies 0.10 eV higher with its hole self-trapped (and its self-interaction taken out), so near that a negative U isn't shown. A missing state could only deepen the acceptor level.", "At a charge of −1, it has 4 O at 1.90 to 1.97 Å, where V had 4 O at 1.68 to 1.76 Å. At a charge of +2, with one unpaired electron and 82% of the atoms' spin on two O, it has 5 O at 1.87 to 2.23 Å, where V had 4 O at 1.68 to 1.76 Å, and lies 1.9 Å off the site, and one O atom has moved 2.6 Å off its site, and two O have formed a bond of 1.39 Å. At a charge of +3, it has 6 O at 1.92 to 2.28 Å, where V had 4 O at 1.68 to 1.76 Å, and lies 2.1 Å off the site, and one O atom has moved 2.7 Å off its site, and two O have formed a bond of 1.35 Å.", "Formation energy, not settled: 2.24 eV with the Fermi level in mid-gap (0.31 eV at the valence-band top and 0.17 eV at the conduction-band bottom), under the conditions of growth that favour the defect most, with chemical potentials, counted from the elements at 0 K, of −9.21 eV for Hf and −6.13 eV for V, in equilibrium with O₂ gas at 1000 K and 1 bar and solid HfO₂ from the Materials Project. Under the conditions that favour it least, it costs 0.77 eV more.", "At a charge of 0 the defect can capture an electron from the conduction-band bottom, which frees 3.00 eV. Its luminescence isn't settled, since its levels aren't, so these numbers are only for information. The atoms then move, by 3.6 amu^½ Å in mass-weighted distance, and give 1.05 eV to phonons, so the emission peaks at 1.95 eV. Of that relaxation, 0.31 eV is the correction for the cell's size, mostly for the ions' polarisation beyond it. The motion and its forces are only those within the cell. By the forces that set off that motion, the phonons' mean energy is 60 meV, and so the Huang–Rhys factor is 17. That makes the band 0.59 eV wide at half its height in the cold, and 0.65 eV at 300 K. The two states' parabolas cross 0.91 eV up, which is the classical barrier to capture without light. Any error in HSE06's gap passes into these energies. This capture is at the level (0/−1), 1.14 eV above the valence-band top and 3.00 eV below the conduction-band bottom. That isn't among the levels above, since the state at a charge of 0 misses being stable by 0.10 eV where it comes nearest. In that state the hole traps itself. 73% of its orbital is on one O, with 7% on another O nearby. The first O's 2 bonds to Hf, of 1.90 to 1.95 Å, lengthen by between 0.09 and 0.18 Å. The O moves 0.21 Å relative to those neighbours.", "At a charge of +3 at least one starting structure didn't settle, or rearranged the whole cell, and is left out. Where Hf has a partly filled d or f shell, its levels are less sure, since r²SCAN misplaces such a shell. That near the valence-band top, and at so high a charge, (+3/+2) may not lie in the gap at all, given the error of the correction for the cell's size.", "At a charge of +3 it has moved so far that it is really an interstitial beside a vacancy. This Hf has no valence electron left to give once the defect's charge is −1, so at +3 the further holes are on the host's atoms. Only the nearest neighbours are listed, so longer bonds may be left out."]}, "run_times": {"this_property": ["Our DFT code, HSE06 single point with band energies (40 atoms, 3×3×3 k-mesh, bands at 1 k-point): 2.8 min on 32 vCPUs (AMD EPYC).", "Our DFT code, r²SCAN single point with band energies (40 atoms, 32 k-points, bands at 4 k-points): 17 s on 4 vCPUs (AMD EPYC 9R45).", "Our DFT code, r²SCAN DFPT Γ-point phonons, permittivity and Born charges with their ground state (40 atoms, 3×3×3 k-mesh, further k-points of its own for the field's response): 12 min on 4 vCPUs (Intel Xeon Platinum 8259CL).", "pydefect, finite-size charge corrections, 27 runs: 1 to 3 s each on 4 vCPUs (AMD EPYC), summing to 60 s.", "Its runs, timed or not, include those on the perfect crystal, and any on an element, but not those behind its hull of competing phases."]}}